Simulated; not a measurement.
{"material": "amorphous B₀.₆Nd₀.₄O₁.₅ on GaN", "family": "amorphous insulators on GaN and silicon carbide", "design": {"channel": "GaN", "host": "B", "guest": "Nd", "share": 0.4, "nitrogen": 0}, "what": "one periodic stack of amorphous B₀.₆Nd₀.₄O₁.₅ and GaN(0001), with two interfaces", "formula": "Ga120Nd19B29H18N120O81", "method": "Quenched from the melt with the learned potential PET-MAD, and partly relaxed in r²SCAN (our DFT code) with the channel's inner planes held. The barriers use this stack's line-up, HSE06 edges for the channel, and dielectric-dependent PBE0 edges for the vibrating glass. The channel is two mirrored halves, whose backs are capped with hydrogen and face each other across a gap.", "check_against_measurements": {"summary": "Barriers for holes were compared with 18 photoemission values from three groups, mostly of simple oxides on GaN. A change of insulator within one group's values was 0.63 eV off, against 1.03 eV for predicting no change, but among the metal oxides alone it was hardly better than predicting no change. Barriers for electrons failed the same check (1.6 eV off, no better than no change), and oxynitrides, the interface's own dipole and the other properties are unchecked.", "properties": {"barrier for holes": {"bar": "missed, with an error in a change of 0.63 eV, where 0.5 was allowed and predicting no change gives 1.03", "least_change_taken_as_resolved": "0.65 eV"}}, "failed": {"barrier for electrons": "an error in a change of 1.63 eV, against a bar of 0.50 and 1.60 for predicting no change"}}, "known_limit": "Against 12 measured cases on GaN and SiC, ten of this method's conduction edges were within about 0.8 eV, as often high as low. MgO's was about 3 eV too low, and that of an oxide of Al and Ti 1.5 eV too high. So a change in the barrier for electrons between insulators was no better than predicting none. Where our DFT code holds a lanthanide's 4f shell in the core, it uses pslibrary's PAW files with an added f projector. That projector was set by agreement with VASP, so a repeat in VASP isn't wholly independent.", "caveats": ["The learned potential treated Nd as La. DFT has Nd with its 4f shell in the core, so the edges leave out any 4f levels.", "By our own rule, a cell is partly crystallised if its cations' strongest Bragg peak is over half a perfect crystal's. Glassy ones have 0.15 to 0.4 of it, and some lie between.", "The hybrid's gaps of these glasses can miss those of real films by about 2 eV either way. Silica's is 9.9 eV against a measured 8.9 (Afanas'ev and Stesmans, 2000), and MgO's barriers on GaN are 2.3 eV for holes and 0.1 for electrons, against a measured 1.2 and 2.8 (Supardan and colleagues, 2019)."], "quench_ps": 13.8, "partly_crystallised": false, "strongest_bragg_peak_of_the_cations": 0.141, "barriers_ev": {"electrons": 2.523, "holes": 1.458}, "r2scan_gap_at_one_k_point_ev": 1.895, "largest_force_left_ev_angstrom": 0.812, "structure_from_learned_potential": {"lattice_angstrom": [[9.567, 5.524, 0.0], [-9.567, 5.524, 0.0], [0.0, 0.0, 47.754]], "sites_fractional": [["Ga", 0.0022, 0.5, 0.5852], ["Ga", 0.1559, 0.8199, 0.5869], ["Ga", 0.9993, 0.9951, 0.5878], ["Ga", 0.1611, 0.3275, 0.585], ["Ga", 0.3296, 0.6632, 0.5895], ["Ga", 0.3346, 0.1673, 0.5863], ["Ga", 0.5016, 0.5024, 0.5871], ["Ga", 0.664, 0.8292, 0.5876], ["Ga", 0.5049, 0.0052, 0.5873], ["Ga", 0.6761, 0.3416, 0.5873], ["Ga", 0.8356, 0.6728, 0.5874], ["Ga", 0.8402, 0.1691, 0.5873], ["N", 0.1711, 0.6629, 0.5728], ["N", 0.33, 0.9948, 0.576], ["N", 0.1655, 0.1624, 0.5738], ["N", 0.3316, 0.4982, 0.5753], ["N", 0.4961, 0.8324, 0.5756], ["N", 0.5041, 0.3355, 0.5748], ["N", 0.6657, 0.6655, 0.5734], ["N", 0.8313, 0.9959, 0.5748], ["N", 0.6723, 0.1712, 0.5749], ["N", 0.8377, 0.5082, 0.5731], ["N", 0.0006, 0.8336, 0.5725], ["N", 0.0003, 0.3311, 0.5717], ["Ga", 0.1676, 0.666, 0.5326], ["Ga", 0.3323, 0.9986, 0.5337], ["Ga", 0.1658, 0.1653, 0.5329], ["Ga", 0.3332, 0.5005, 0.5335], ["Ga", 0.499, 0.8326, 0.5338], ["Ga", 0.5012, 0.3343, 0.5333], ["Ga", 0.6672, 0.6667, 0.5329], ["Ga", 0.8332, 0.9992, 0.5336], ["Ga", 0.6682, 0.1678, 0.5334], ["Ga", 0.8341, 0.5018, 0.5328], ["Ga", 0.9997, 0.8331, 0.5326], ["Ga", 0.9996, 0.3328, 0.532], ["N", 0.0, 0.5, 0.5198], ["N", 0.1667, 0.8333, 0.5198], ["N", 0.0, 0.0, 0.5198], ["N", 0.1667, 0.3333, 0.5198], ["N", 0.3333, 0.6667, 0.5198], ["N", 0.3333, 0.1667, 0.5198], ["N", 0.5, 0.5, 0.5198], ["N", 0.6667, 0.8333, 0.5198], ["N", 0.5, 0.0, 0.5198], ["N", 0.6667, 0.3333, 0.5198], ["N", 0.8333, 0.6667, 0.5198], ["N", 0.8333, 0.1667, 0.5198], ["Ga", 0.0, 0.5, 0.4788], ["Ga", 0.1667, 0.8333, 0.4788], ["Ga", 0.0, 0.0, 0.4788], ["Ga", 0.1667, 0.3333, 0.4788], ["Ga", 0.3333, 0.6667, 0.4788], ["Ga", 0.3333, 0.1667, 0.4788], ["Ga", 0.5, 0.5, 0.4788], ["Ga", 0.6667, 0.8333, 0.4788], ["Ga", 0.5, 0.0, 0.4788], ["Ga", 0.6667, 0.3333, 0.4788], ["Ga", 0.8333, 0.6667, 0.4788], ["Ga", 0.8333, 0.1667, 0.4788], ["N", 0.1667, 0.6667, 0.4654], ["N", 0.3333, 1.0, 0.4654], ["N", 0.1667, 0.1667, 0.4654], ["N", 0.3333, 0.5, 0.4654], ["N", 0.5, 0.8333, 0.4654], ["N", 0.5, 0.3333, 0.4654], ["N", 0.6667, 0.6667, 0.4654], ["N", 0.8333, 1.0, 0.4654], ["N", 0.6667, 0.1667, 0.4654], ["N", 0.8333, 0.5, 0.4654], ["N", 0.0, 0.8333, 0.4654], ["N", 1.0, 0.3333, 0.4654], ["Ga", 0.1667, 0.6667, 0.4244], ["Ga", 0.3333, 1.0, 0.4244], ["Ga", 0.1667, 0.1667, 0.4244], ["Ga", 0.3333, 0.5, 0.4244], ["Ga", 0.5, 0.8333, 0.4244], ["Ga", 0.5, 0.3333, 0.4244], ["Ga", 0.6667, 0.6667, 0.4244], ["Ga", 0.8333, 1.0, 0.4244], ["Ga", 0.6667, 0.1667, 0.4244], ["Ga", 0.8333, 0.5, 0.4244], ["Ga", 0.0, 0.8333, 0.4244], ["Ga", 1.0, 0.3333, 0.4244], ["N", 0.0, 0.5, 0.411], ["N", 0.1667, 0.8333, 0.411], ["N", 0.0, 0.0, 0.411], ["N", 0.1667, 0.3333, 0.411], ["N", 0.3333, 0.6667, 0.411], ["N", 0.3333, 0.1667, 0.411], ["N", 0.5, 0.5, 0.411], ["N", 0.6667, 0.8333, 0.411], ["N", 0.5, 0.0, 0.411], ["N", 0.6667, 0.3333, 0.411], ["N", 0.8333, 0.6667, 0.411], ["N", 0.8333, 0.1667, 0.411], ["Ga", 0.0, 0.5, 0.37], ["Ga", 0.1667, 0.8333, 0.37], ["Ga", 0.0, 0.0, 0.37], ["Ga", 0.1667, 0.3333, 0.37], ["Ga", 0.3333, 0.6667, 0.37], ["Ga", 0.3333, 0.1667, 0.37], ["Ga", 0.5, 0.5, 0.37], ["Ga", 0.6667, 0.8333, 0.37], ["Ga", 0.5, 0.0, 0.37], ["Ga", 0.6667, 0.3333, 0.37], ["Ga", 0.8333, 0.6667, 0.37], ["Ga", 0.8333, 0.1667, 0.37], ["N", 0.1667, 0.6667, 0.3566], ["N", 0.3333, 1.0, 0.3566], ["N", 0.1667, 0.1667, 0.3566], ["N", 0.3333, 0.5, 0.3566], ["N", 0.5, 0.8333, 0.3566], ["N", 0.5, 0.3333, 0.3566], ["N", 0.6667, 0.6667, 0.3566], ["N", 0.8333, 1.0, 0.3566], ["N", 0.6667, 0.1667, 0.3566], ["N", 0.8333, 0.5, 0.3566], ["N", 0.0, 0.8333, 0.3566], ["N", 1.0, 0.3333, 0.3566], ["H", 0.3333, 1.0, 0.3352], ["H", 0.1667, 0.1667, 0.3352], ["H", 0.3333, 0.5, 0.3352], ["H", 0.5, 0.8333, 0.3352], ["H", 0.6667, 0.6667, 0.3352], ["H", 0.6667, 0.1667, 0.3352], ["H", 0.8333, 0.5, 0.3352], ["H", 0.0, 0.8333, 0.3352], ["H", 1.0, 0.3333, 0.3352], ["Ga", 0.0023, 0.499, 0.9998], ["Ga", 0.1637, 0.8312, 0.9991], ["Ga", 0.0063, 0.9926, 0.0004], ["Ga", 0.161, 0.324, 0.9982], ["Ga", 0.3404, 0.6754, 0.0035], ["Ga", 0.3345, 0.1626, 0.9993], ["Ga", 0.4927, 0.4975, 0.9959], ["Ga", 0.6655, 0.8308, 0.0009], ["Ga", 0.498, 0.9974, 0.0013], ["Ga", 0.664, 0.3325, 0.0014], ["Ga", 0.827, 0.6569, 0.9968], ["Ga", 0.8295, 0.1678, 0.0027], ["N", 0.1678, 0.6682, 0.0133], ["N", 0.3313, 0.9947, 0.0136], ["N", 0.167, 0.1628, 0.0134], ["N", 0.3274, 0.4976, 0.0121], ["N", 0.507, 0.8391, 0.0158], ["N", 0.4981, 0.3351, 0.0125], ["N", 0.6625, 0.6613, 0.012], ["N", 0.8377, 0.9997, 0.0113], ["N", 0.6628, 0.165, 0.0153], ["N", 0.8336, 0.4966, 0.0131], ["N", 0.9935, 0.8222, 0.0131], ["N", 0.9994, 0.3309, 0.0135], ["Ga", 0.1664, 0.6673, 0.0544], ["Ga", 0.3329, 0.9993, 0.0543], ["Ga", 0.1671, 0.1666, 0.0541], ["Ga", 0.333, 0.4987, 0.0537], ["Ga", 0.5015, 0.8348, 0.0558], ["Ga", 0.4995, 0.3341, 0.0537], ["Ga", 0.666, 0.6647, 0.0533], ["Ga", 0.8342, 0.9996, 0.0541], ["Ga", 0.6658, 0.1665, 0.0554], ["Ga", 0.8337, 0.5002, 0.054], ["Ga", 0.9987, 0.8309, 0.054], ["Ga", 0.001, 0.3339, 0.0544], ["N", 0.0, 0.5, 0.0678], ["N", 0.1667, 0.8333, 0.0678], ["N", 0.0, 0.0, 0.0678], ["N", 0.1667, 0.3333, 0.0678], ["N", 0.3333, 0.6667, 0.0678], ["N", 0.3333, 0.1667, 0.0678], ["N", 0.5, 0.5, 0.0678], ["N", 0.6667, 0.8333, 0.0678], ["N", 0.5, 0.0, 0.0678], ["N", 0.6667, 0.3333, 0.0678], ["N", 0.8333, 0.6667, 0.0678], ["N", 0.8333, 0.1667, 0.0678], ["Ga", 0.0, 0.5, 0.1088], ["Ga", 0.1667, 0.8333, 0.1088], ["Ga", 0.0, 0.0, 0.1088], ["Ga", 0.1667, 0.3333, 0.1088], ["Ga", 0.3333, 0.6667, 0.1088], ["Ga", 0.3333, 0.1667, 0.1088], ["Ga", 0.5, 0.5, 0.1088], ["Ga", 0.6667, 0.8333, 0.1088], ["Ga", 0.5, 0.0, 0.1088], ["Ga", 0.6667, 0.3333, 0.1088], ["Ga", 0.8333, 0.6667, 0.1088], ["Ga", 0.8333, 0.1667, 0.1088], ["N", 0.1667, 0.6667, 0.1222], ["N", 0.3333, 1.0, 0.1222], ["N", 0.1667, 0.1667, 0.1222], ["N", 0.3333, 0.5, 0.1222], ["N", 0.5, 0.8333, 0.1222], ["N", 0.5, 0.3333, 0.1222], ["N", 0.6667, 0.6667, 0.1222], ["N", 0.8333, 1.0, 0.1222], ["N", 0.6667, 0.1667, 0.1222], ["N", 0.8333, 0.5, 0.1222], ["N", 0.0, 0.8333, 0.1222], ["N", 1.0, 0.3333, 0.1222], ["Ga", 0.1667, 0.6667, 0.1632], ["Ga", 0.3333, 1.0, 0.1632], ["Ga", 0.1667, 0.1667, 0.1632], ["Ga", 0.3333, 0.5, 0.1632], ["Ga", 0.5, 0.8333, 0.1632], ["Ga", 0.5, 0.3333, 0.1632], ["Ga", 0.6667, 0.6667, 0.1632], ["Ga", 0.8333, 1.0, 0.1632], ["Ga", 0.6667, 0.1667, 0.1632], ["Ga", 0.8333, 0.5, 0.1632], ["Ga", 0.0, 0.8333, 0.1632], ["Ga", 1.0, 0.3333, 0.1632], ["N", 0.0, 0.5, 0.1766], ["N", 0.1667, 0.8333, 0.1766], ["N", 0.0, 0.0, 0.1766], ["N", 0.1667, 0.3333, 0.1766], ["N", 0.3333, 0.6667, 0.1766], ["N", 0.3333, 0.1667, 0.1766], ["N", 0.5, 0.5, 0.1766], ["N", 0.6667, 0.8333, 0.1766], ["N", 0.5, 0.0, 0.1766], ["N", 0.6667, 0.3333, 0.1766], ["N", 0.8333, 0.6667, 0.1766], ["N", 0.8333, 0.1667, 0.1766], ["Ga", 0.0, 0.5, 0.2175], ["Ga", 0.1667, 0.8333, 0.2175], ["Ga", 0.0, 0.0, 0.2175], ["Ga", 0.1667, 0.3333, 0.2175], ["Ga", 0.3333, 0.6667, 0.2175], ["Ga", 0.3333, 0.1667, 0.2175], ["Ga", 0.5, 0.5, 0.2175], ["Ga", 0.6667, 0.8333, 0.2175], ["Ga", 0.5, 0.0, 0.2175], ["Ga", 0.6667, 0.3333, 0.2175], ["Ga", 0.8333, 0.6667, 0.2175], ["Ga", 0.8333, 0.1667, 0.2175], ["N", 0.1667, 0.6667, 0.2309], ["N", 0.3333, 1.0, 0.2309], ["N", 0.1667, 0.1667, 0.2309], ["N", 0.3333, 0.5, 0.2309], ["N", 0.5, 0.8333, 0.2309], ["N", 0.5, 0.3333, 0.2309], ["N", 0.6667, 0.6667, 0.2309], ["N", 0.8333, 1.0, 0.2309], ["N", 0.6667, 0.1667, 0.2309], ["N", 0.8333, 0.5, 0.2309], ["N", 0.0, 0.8333, 0.2309], ["N", 1.0, 0.3333, 0.2309], ["H", 0.3333, 1.0, 0.2523], ["H", 0.1667, 0.1667, 0.2523], ["H", 0.3333, 0.5, 0.2523], ["H", 0.5, 0.8333, 0.2523], ["H", 0.6667, 0.6667, 0.2523], ["H", 0.6667, 0.1667, 0.2523], ["H", 0.8333, 0.5, 0.2523], ["H", 0.0, 0.8333, 0.2523], ["H", 1.0, 0.3333, 0.2523], ["O", 0.428, 0.1572, 0.9024], ["O", 0.4716, 0.6051, 0.7405], ["Nd", 0.3526, 0.9242, 0.9195], ["O", 0.0511, 0.2993, 0.8618], ["O", 0.7169, 0.8813, 0.689], ["B", 0.1686, 0.3146, 0.8468], ["Nd", 0.5169, 0.1338, 0.7552], ["O", 0.0153, 0.802, 0.659], ["O", 0.5901, 0.8154, 0.8062], ["B", 0.9995, 0.2343, 0.6381], ["O", 0.0066, 0.2481, 0.6664], ["O", 0.0228, 0.9709, 0.9611], ["O", 0.8315, 0.7193, 0.6252], ["B", 0.8628, 0.7641, 0.8301], ["O", 0.6706, 0.1535, 0.7172], ["O", 0.5045, 0.5379, 0.6261], ["B", 0.4801, 0.8872, 0.8557], ["O", 0.5355, 0.036, 0.9615], ["O", 0.6518, 0.7327, 0.8746], ["O", 0.3112, 0.9164, 0.7425], ["O", 0.57, 0.4007, 0.9105], ["O", 0.215, 0.4301, 0.8974], ["Nd", 0.2207, 0.2152, 0.7944], ["B", 0.1102, 0.9302, 0.9473], ["Nd", 0.7505, 0.0865, 0.6719], ["B", 0.0363, 0.0424, 0.7307], ["O", 0.6792, 0.2673, 0.899], ["B", 0.6571, 0.1627, 0.9615], ["O", 0.0179, 0.4162, 0.7931], ["O", 0.8707, 0.149, 0.6254], ["O", 0.2607, 0.0269, 0.7801], ["O", 0.2593, 0.4426, 0.836], ["O", 0.077, 0.7141, 0.6189], ["B", 0.0801, 0.3033, 0.8935], ["O", 0.9154, 0.7413, 0.8555], ["O", 0.0225, 0.5062, 0.9618], ["O", 0.9393, 0.8982, 0.8206], ["O", 0.9486, 0.4194, 0.6201], ["O", 0.5158, 0.9592, 0.88], ["B", 0.5706, 0.6729, 0.638], ["O", 0.3227, 0.0097, 0.6513], ["O", 0.3843, 0.742, 0.9661], ["O", 0.1284, 0.7206, 0.8194], ["O", 0.9584, 0.2979, 0.907], ["O", 0.0934, 0.1819, 0.9017], ["B", 0.8887, 0.6222, 0.8721], ["O", 0.291, 0.5502, 0.703], ["B", 0.752, 0.8662, 0.8814], ["B", 0.5586, 0.2737, 0.9031], ["B", 0.939, 0.7578, 0.7584], ["O", 0.9153, 0.5257, 0.8598], ["O", 0.1425, 0.9627, 0.9195], ["B", 0.1736, 0.8328, 0.8332], ["O", 0.9129, 0.5546, 0.6538], ["O", 0.6751, 0.3763, 0.7171], ["Nd", 0.1673, 0.5769, 0.8644], ["O", 0.4337, 0.37, 0.6906], ["B", 0.2187, 0.9273, 0.7602], ["O", 0.136, 0.2945, 0.9598], ["B", 0.5051, 0.7686, 0.9509], ["B", 0.9513, 0.8312, 0.6362], ["B", 0.3084, 0.1277, 0.6468], ["B", 0.8631, 0.4543, 0.6329], ["Nd", 0.8793, 0.5029, 0.8073], ["O", 0.8445, 0.8027, 0.7567], ["O", 0.0143, 0.963, 0.6255], ["B", 0.3801, 0.5778, 0.7223], ["O", 0.7501, 0.6576, 0.8176], ["Nd", 0.6697, 0.4822, 0.6684], ["O", 0.0414, 0.9967, 0.7069], ["B", 0.2817, 0.7244, 0.6492], ["Nd", 0.2746, 0.4161, 0.6622], ["Nd", 0.6602, 0.5468, 0.7451], ["Nd", 0.1895, 0.9032, 0.6987], ["B", 0.6814, 0.2686, 0.7037], ["O", 0.4391, 0.3142, 0.7649], ["O", 0.1258, 0.2996, 0.6234], ["O", 0.6482, 0.3713, 0.7863], ["O", 0.7214, 0.668, 0.7015], ["Nd", 0.6591, 0.6461, 0.9252], ["O", 0.6241, 0.7974, 0.6255], ["O", 0.6066, 0.0109, 0.7829], ["O", 0.2897, 0.6349, 0.6303], ["O", 0.1982, 0.6865, 0.9059], ["Nd", 0.0537, 0.9944, 0.8721], ["O", 0.8513, 0.6232, 0.8986], ["B", 0.5195, 0.3601, 0.7896], ["O", 0.3982, 0.7458, 0.8518], ["O", 0.7234, 0.3998, 0.625], ["Nd", 0.5161, 0.6153, 0.8353], ["O", 0.0391, 0.1014, 0.7536], ["O", 0.3318, 0.1447, 0.9621], ["O", 0.6928, 0.2724, 0.6749], ["O", 0.4634, 0.3914, 0.8116], ["O", 0.4819, 0.7294, 0.924], ["O", 0.8057, 0.979, 0.8634], ["O", 0.8224, 0.891, 0.9069], ["O", 0.5285, 0.048, 0.6259], ["Nd", 0.8468, 0.4575, 0.9303], ["Nd", 0.7632, 0.1677, 0.8659], ["B", 0.4221, 0.9734, 0.6434], ["O", 0.4043, 0.8514, 0.6551], ["B", 0.5685, 0.9288, 0.8061], ["O", 0.0795, 0.8469, 0.7506], ["O", 0.3759, 0.1394, 0.7098], ["O", 0.7983, 0.6162, 0.9593], ["O", 0.3465, 0.2067, 0.6241], ["O", 0.8928, 0.6205, 0.7628], ["B", 0.0428, 0.691, 0.6479], ["B", 0.9465, 0.2891, 0.8054], ["B", 0.3642, 0.2283, 0.6928], ["O", 0.5697, 0.657, 0.6671], ["O", 0.1601, 0.8514, 0.9603], ["O", 0.9835, 0.1871, 0.8022], ["O", 0.6382, 0.8222, 0.9622], ["O", 0.1651, 0.7027, 0.664], ["O", 0.2605, 0.1658, 0.6702], ["O", 0.786, 0.1678, 0.9631], ["B", 0.6758, 0.7463, 0.6875], ["O", 0.2193, 0.936, 0.8494], ["O", 0.538, 0.9724, 0.8312], ["Nd", 0.3248, 0.274, 0.9295], ["O", 0.1835, 0.1999, 0.8429], ["Nd", 0.925, 0.0976, 0.9374], ["Nd", 0.8216, 0.958, 0.7869], ["Nd", 0.2242, 0.5378, 0.9391], ["O", 0.6609, 0.2892, 0.9625], ["O", 0.4587, 0.4943, 0.9579], ["O", 0.8284, 0.2625, 0.8213]]}, "structure_after_r2scan": {"lattice_angstrom": [[9.567, 5.524, 0.0], [-9.567, 5.524, 0.0], [0.0, 0.0, 47.754]], "sites_fractional": [["Ga", 0.0021, 0.4987, 0.585], ["Ga", 0.1612, 0.8224, 0.5873], ["Ga", 0.0022, 0.9972, 0.5882], ["Ga", 0.1628, 0.3287, 0.5856], ["Ga", 0.3283, 0.663, 0.5906], ["Ga", 0.3355, 0.1698, 0.5869], ["Ga", 0.5017, 0.5048, 0.5881], ["Ga", 0.6643, 0.832, 0.5877], ["Ga", 0.5071, 0.0092, 0.5882], ["Ga", 0.6784, 0.3445, 0.5896], ["Ga", 0.8353, 0.6736, 0.5874], ["Ga", 0.8408, 0.1699, 0.5885], ["N", 0.17, 0.6638, 0.5731], ["N", 0.3315, 0.998, 0.5757], ["N", 0.1665, 0.1642, 0.5737], ["N", 0.3323, 0.4992, 0.5753], ["N", 0.4967, 0.8346, 0.5757], ["N", 0.5068, 0.3383, 0.5758], ["N", 0.6666, 0.6675, 0.5738], ["N", 0.8339, 0.9984, 0.5753], ["N", 0.6761, 0.1753, 0.5752], ["N", 0.8379, 0.5088, 0.5733], ["N", 0.0036, 0.8339, 0.5732], ["N", 0.0006, 0.3311, 0.5721], ["Ga", 0.1677, 0.6663, 0.5328], ["Ga", 0.3326, 0.9992, 0.5339], ["Ga", 0.1661, 0.1657, 0.533], ["Ga", 0.3333, 0.5006, 0.5336], ["Ga", 0.4986, 0.833, 0.5341], ["Ga", 0.5019, 0.3348, 0.5339], ["Ga", 0.667, 0.6668, 0.5331], ["Ga", 0.8336, 0.9999, 0.5338], ["Ga", 0.6689, 0.1688, 0.5338], ["Ga", 0.8336, 0.5015, 0.533], ["Ga", 0.0002, 0.8332, 0.5329], ["Ga", 0.9996, 0.3325, 0.5323], ["N", 0.0, 0.5, 0.5198], ["N", 0.1667, 0.8333, 0.5198], ["N", 0.0, 0.0, 0.5198], ["N", 0.1667, 0.3333, 0.5198], ["N", 0.3333, 0.6667, 0.5198], ["N", 0.3333, 0.1667, 0.5198], ["N", 0.5, 0.5, 0.5198], ["N", 0.6667, 0.8333, 0.5198], ["N", 0.5, 0.0, 0.5198], ["N", 0.6667, 0.3333, 0.5198], ["N", 0.8333, 0.6667, 0.5198], ["N", 0.8333, 0.1667, 0.5198], ["Ga", 0.0, 0.5, 0.4788], ["Ga", 0.1667, 0.8333, 0.4788], ["Ga", 0.0, 0.0, 0.4788], ["Ga", 0.1667, 0.3333, 0.4788], ["Ga", 0.3333, 0.6667, 0.4788], ["Ga", 0.3333, 0.1667, 0.4788], ["Ga", 0.5, 0.5, 0.4788], ["Ga", 0.6667, 0.8333, 0.4788], ["Ga", 0.5, 0.0, 0.4788], ["Ga", 0.6667, 0.3333, 0.4788], ["Ga", 0.8333, 0.6667, 0.4788], ["Ga", 0.8333, 0.1667, 0.4788], ["N", 0.1667, 0.6667, 0.4654], ["N", 0.3333, 1.0, 0.4654], ["N", 0.1667, 0.1667, 0.4654], ["N", 0.3333, 0.5, 0.4654], ["N", 0.5, 0.8333, 0.4654], ["N", 0.5, 0.3333, 0.4654], ["N", 0.6667, 0.6667, 0.4654], ["N", 0.8333, 1.0, 0.4654], ["N", 0.6667, 0.1667, 0.4654], ["N", 0.8333, 0.5, 0.4654], ["N", 0.0, 0.8333, 0.4654], ["N", 1.0, 0.3333, 0.4654], ["Ga", 0.1667, 0.6667, 0.4244], ["Ga", 0.3333, 1.0, 0.4244], ["Ga", 0.1667, 0.1667, 0.4244], ["Ga", 0.3333, 0.5, 0.4244], ["Ga", 0.5, 0.8333, 0.4244], ["Ga", 0.5, 0.3333, 0.4244], ["Ga", 0.6667, 0.6667, 0.4244], ["Ga", 0.8333, 1.0, 0.4244], ["Ga", 0.6667, 0.1667, 0.4244], ["Ga", 0.8333, 0.5, 0.4244], ["Ga", 0.0, 0.8333, 0.4244], ["Ga", 1.0, 0.3333, 0.4244], ["N", 0.0, 0.5, 0.411], ["N", 0.1667, 0.8333, 0.411], ["N", 0.0, 0.0, 0.411], ["N", 0.1667, 0.3333, 0.411], ["N", 0.3333, 0.6667, 0.411], ["N", 0.3333, 0.1667, 0.411], ["N", 0.5, 0.5, 0.411], ["N", 0.6667, 0.8333, 0.411], ["N", 0.5, 0.0, 0.411], ["N", 0.6667, 0.3333, 0.411], ["N", 0.8333, 0.6667, 0.411], ["N", 0.8333, 0.1667, 0.411], ["Ga", 0.0, 0.5, 0.37], ["Ga", 0.1667, 0.8333, 0.37], ["Ga", 0.0, 0.0, 0.37], ["Ga", 0.1667, 0.3333, 0.37], ["Ga", 0.3333, 0.6667, 0.37], ["Ga", 0.3333, 0.1667, 0.37], ["Ga", 0.5, 0.5, 0.37], ["Ga", 0.6667, 0.8333, 0.37], ["Ga", 0.5, 0.0, 0.37], ["Ga", 0.6667, 0.3333, 0.37], ["Ga", 0.8333, 0.6667, 0.37], ["Ga", 0.8333, 0.1667, 0.37], ["N", 0.1667, 0.6667, 0.3566], ["N", 0.3333, 1.0, 0.3566], ["N", 0.1667, 0.1667, 0.3566], ["N", 0.3333, 0.5, 0.3566], ["N", 0.5, 0.8333, 0.3566], ["N", 0.5, 0.3333, 0.3566], ["N", 0.6667, 0.6667, 0.3566], ["N", 0.8333, 1.0, 0.3566], ["N", 0.6667, 0.1667, 0.3566], ["N", 0.8333, 0.5, 0.3566], ["N", 0.0, 0.8333, 0.3566], ["N", 1.0, 0.3333, 0.3566], ["H", 0.3333, 1.0, 0.3352], ["H", 0.1667, 0.1667, 0.3352], ["H", 0.3333, 0.5, 0.3352], ["H", 0.5, 0.8333, 0.3352], ["H", 0.6667, 0.6667, 0.3352], ["H", 0.6667, 0.1667, 0.3352], ["H", 0.8333, 0.5, 0.3352], ["H", 0.0, 0.8333, 0.3352], ["H", 1.0, 0.3333, 0.3352], ["Ga", 0.9984, 0.4995, 0.9989], ["Ga", 0.1629, 0.8339, 0.9984], ["Ga", 0.005, 0.995, 0.0001], ["Ga", 0.1624, 0.3295, 0.9977], ["Ga", 0.3387, 0.6742, 0.0035], ["Ga", 0.3331, 0.1654, 0.9985], ["Ga", 0.4949, 0.4998, 0.9967], ["Ga", 0.6639, 0.8311, 0.0009], ["Ga", 0.4956, 0.9972, 0.0006], ["Ga", 0.6632, 0.3322, 0.0012], ["Ga", 0.8251, 0.658, 0.997], ["Ga", 0.8284, 0.1675, 0.0024], ["N", 0.1656, 0.6689, 0.0126], ["N", 0.3302, 0.997, 0.0131], ["N", 0.1658, 0.1655, 0.0132], ["N", 0.3282, 0.4991, 0.0126], ["N", 0.5052, 0.84, 0.0157], ["N", 0.4981, 0.3352, 0.0126], ["N", 0.6629, 0.6636, 0.0127], ["N", 0.8361, 1.0, 0.0116], ["N", 0.6614, 0.1644, 0.015], ["N", 0.8316, 0.4973, 0.0131], ["N", 0.9934, 0.8243, 0.0128], ["N", 0.9979, 0.3326, 0.013], ["Ga", 0.1657, 0.6674, 0.0539], ["Ga", 0.3327, 0.9997, 0.0539], ["Ga", 0.167, 0.1671, 0.0538], ["Ga", 0.3328, 0.4987, 0.0537], ["Ga", 0.5014, 0.8351, 0.0555], ["Ga", 0.4993, 0.334, 0.0536], ["Ga", 0.6661, 0.6651, 0.0535], ["Ga", 0.8341, 0.9997, 0.0539], ["Ga", 0.6654, 0.1664, 0.0552], ["Ga", 0.8333, 0.5003, 0.0538], ["Ga", 0.9987, 0.8311, 0.0537], ["Ga", 0.001, 0.3342, 0.054], ["N", 0.0, 0.5, 0.0678], ["N", 0.1667, 0.8333, 0.0678], ["N", 0.0, 0.0, 0.0678], ["N", 0.1667, 0.3333, 0.0678], ["N", 0.3333, 0.6667, 0.0678], ["N", 0.3333, 0.1667, 0.0678], ["N", 0.5, 0.5, 0.0678], ["N", 0.6667, 0.8333, 0.0678], ["N", 0.5, 0.0, 0.0678], ["N", 0.6667, 0.3333, 0.0678], ["N", 0.8333, 0.6667, 0.0678], ["N", 0.8333, 0.1667, 0.0678], ["Ga", 0.0, 0.5, 0.1088], ["Ga", 0.1667, 0.8333, 0.1088], ["Ga", 0.0, 0.0, 0.1088], ["Ga", 0.1667, 0.3333, 0.1088], ["Ga", 0.3333, 0.6667, 0.1088], ["Ga", 0.3333, 0.1667, 0.1088], ["Ga", 0.5, 0.5, 0.1088], ["Ga", 0.6667, 0.8333, 0.1088], ["Ga", 0.5, 0.0, 0.1088], ["Ga", 0.6667, 0.3333, 0.1088], ["Ga", 0.8333, 0.6667, 0.1088], ["Ga", 0.8333, 0.1667, 0.1088], ["N", 0.1667, 0.6667, 0.1222], ["N", 0.3333, 1.0, 0.1222], ["N", 0.1667, 0.1667, 0.1222], ["N", 0.3333, 0.5, 0.1222], ["N", 0.5, 0.8333, 0.1222], ["N", 0.5, 0.3333, 0.1222], ["N", 0.6667, 0.6667, 0.1222], ["N", 0.8333, 1.0, 0.1222], ["N", 0.6667, 0.1667, 0.1222], ["N", 0.8333, 0.5, 0.1222], ["N", 0.0, 0.8333, 0.1222], ["N", 1.0, 0.3333, 0.1222], ["Ga", 0.1667, 0.6667, 0.1632], ["Ga", 0.3333, 1.0, 0.1632], ["Ga", 0.1667, 0.1667, 0.1632], ["Ga", 0.3333, 0.5, 0.1632], ["Ga", 0.5, 0.8333, 0.1632], ["Ga", 0.5, 0.3333, 0.1632], ["Ga", 0.6667, 0.6667, 0.1632], ["Ga", 0.8333, 1.0, 0.1632], ["Ga", 0.6667, 0.1667, 0.1632], ["Ga", 0.8333, 0.5, 0.1632], ["Ga", 0.0, 0.8333, 0.1632], ["Ga", 1.0, 0.3333, 0.1632], ["N", 0.0, 0.5, 0.1766], ["N", 0.1667, 0.8333, 0.1766], ["N", 0.0, 0.0, 0.1766], ["N", 0.1667, 0.3333, 0.1766], ["N", 0.3333, 0.6667, 0.1766], ["N", 0.3333, 0.1667, 0.1766], ["N", 0.5, 0.5, 0.1766], ["N", 0.6667, 0.8333, 0.1766], ["N", 0.5, 0.0, 0.1766], ["N", 0.6667, 0.3333, 0.1766], ["N", 0.8333, 0.6667, 0.1766], ["N", 0.8333, 0.1667, 0.1766], ["Ga", 0.0, 0.5, 0.2175], ["Ga", 0.1667, 0.8333, 0.2175], ["Ga", 0.0, 0.0, 0.2175], ["Ga", 0.1667, 0.3333, 0.2175], ["Ga", 0.3333, 0.6667, 0.2175], ["Ga", 0.3333, 0.1667, 0.2175], ["Ga", 0.5, 0.5, 0.2175], ["Ga", 0.6667, 0.8333, 0.2175], ["Ga", 0.5, 0.0, 0.2175], ["Ga", 0.6667, 0.3333, 0.2175], ["Ga", 0.8333, 0.6667, 0.2175], ["Ga", 0.8333, 0.1667, 0.2175], ["N", 0.1667, 0.6667, 0.2309], ["N", 0.3333, 1.0, 0.2309], ["N", 0.1667, 0.1667, 0.2309], ["N", 0.3333, 0.5, 0.2309], ["N", 0.5, 0.8333, 0.2309], ["N", 0.5, 0.3333, 0.2309], ["N", 0.6667, 0.6667, 0.2309], ["N", 0.8333, 1.0, 0.2309], ["N", 0.6667, 0.1667, 0.2309], ["N", 0.8333, 0.5, 0.2309], ["N", 0.0, 0.8333, 0.2309], ["N", 1.0, 0.3333, 0.2309], ["H", 0.3333, 1.0, 0.2523], ["H", 0.1667, 0.1667, 0.2523], ["H", 0.3333, 0.5, 0.2523], ["H", 0.5, 0.8333, 0.2523], ["H", 0.6667, 0.6667, 0.2523], ["H", 0.6667, 0.1667, 0.2523], ["H", 0.8333, 0.5, 0.2523], ["H", 0.0, 0.8333, 0.2523], ["H", 1.0, 0.3333, 0.2523], ["O", 0.4195, 0.1795, 0.9019], ["O", 0.4805, 0.5985, 0.7426], ["Nd", 0.3457, 0.9496, 0.917], ["O", 0.0665, 0.3105, 0.8614], ["O", 0.7178, 0.9014, 0.6894], ["B", 0.1932, 0.3334, 0.8492], ["Nd", 0.5279, 0.1547, 0.7573], ["O", 0.0243, 0.8178, 0.6608], ["O", 0.6171, 0.8512, 0.8082], ["B", 0.0022, 0.2479, 0.6388], ["O", 0.0157, 0.2694, 0.6671], ["O", 0.0186, 0.977, 0.9608], ["O", 0.8497, 0.7257, 0.6253], ["B", 0.8749, 0.7861, 0.8339], ["O", 0.6918, 0.1886, 0.7207], ["O", 0.5018, 0.5496, 0.6268], ["B", 0.4861, 0.9038, 0.857], ["O", 0.529, 0.0369, 0.9607], ["O", 0.658, 0.7491, 0.8763], ["O", 0.3205, 0.9479, 0.7429], ["O", 0.5707, 0.4188, 0.9119], ["O", 0.1979, 0.4468, 0.899], ["Nd", 0.2426, 0.2415, 0.7959], ["B", 0.1055, 0.9374, 0.9466], ["Nd", 0.7786, 0.1231, 0.6777], ["B", 0.0497, 0.0631, 0.7346], ["O", 0.671, 0.2807, 0.8984], ["B", 0.655, 0.1593, 0.9609], ["O", 0.0595, 0.4651, 0.8133], ["O", 0.87, 0.1625, 0.6275], ["O", 0.2768, 0.0525, 0.7825], ["O", 0.294, 0.4661, 0.8428], ["O", 0.1204, 0.7327, 0.6238], ["B", 0.0764, 0.3132, 0.893], ["O", 0.9335, 0.7704, 0.8591], ["O", 0.0063, 0.5054, 0.9607], ["O", 0.9436, 0.9205, 0.8238], ["O", 0.9565, 0.4399, 0.6211], ["O", 0.5192, 0.9734, 0.8817], ["B", 0.5784, 0.6849, 0.6384], ["O", 0.3269, 0.0312, 0.6537], ["O", 0.3786, 0.7387, 0.9665], ["O", 0.1323, 0.7465, 0.8237], ["O", 0.9406, 0.2867, 0.9044], ["O", 0.1046, 0.2019, 0.9028], ["B", 0.8986, 0.6455, 0.8747], ["O", 0.2933, 0.5229, 0.7056], ["B", 0.7566, 0.8824, 0.8837], ["B", 0.5529, 0.2909, 0.9029], ["B", 0.9526, 0.7871, 0.7628], ["O", 0.9248, 0.5498, 0.8619], ["O", 0.135, 0.969, 0.9187], ["B", 0.18, 0.8577, 0.8378], ["O", 0.9239, 0.5712, 0.6561], ["O", 0.6968, 0.413, 0.7179], ["Nd", 0.1753, 0.5866, 0.861], ["O", 0.45, 0.3879, 0.6859], ["B", 0.2308, 0.9563, 0.7618], ["O", 0.1405, 0.3114, 0.9594], ["B", 0.4969, 0.7601, 0.9512], ["B", 0.9622, 0.842, 0.637], ["B", 0.3019, 0.1418, 0.6478], ["B", 0.8711, 0.4742, 0.6343], ["Nd", 0.8872, 0.526, 0.8122], ["O", 0.8546, 0.8281, 0.7614], ["O", 0.024, 0.9723, 0.6259], ["B", 0.3867, 0.5604, 0.7243], ["O", 0.7648, 0.6729, 0.8224], ["Nd", 0.6871, 0.5066, 0.6716], ["O", 0.0507, 0.0204, 0.7103], ["B", 0.2426, 0.7308, 0.6393], ["Nd", 0.2831, 0.4369, 0.6606], ["Nd", 0.6862, 0.5761, 0.7478], ["Nd", 0.2003, 0.9352, 0.7002], ["B", 0.7001, 0.3, 0.706], ["O", 0.4562, 0.3276, 0.7655], ["O", 0.1262, 0.3061, 0.6238], ["O", 0.6669, 0.4012, 0.7879], ["O", 0.7338, 0.6943, 0.7037], ["Nd", 0.6609, 0.66, 0.9257], ["O", 0.6341, 0.8082, 0.6256], ["O", 0.6167, 0.0404, 0.7849], ["O", 0.2713, 0.6218, 0.6296], ["O", 0.2051, 0.7156, 0.9032], ["Nd", 0.0594, 0.0199, 0.8726], ["O", 0.8483, 0.6372, 0.9004], ["B", 0.5358, 0.3865, 0.7897], ["O", 0.4079, 0.7634, 0.8519], ["O", 0.7318, 0.4222, 0.6265], ["Nd", 0.5343, 0.6466, 0.8361], ["O", 0.057, 0.1244, 0.7575], ["O", 0.3279, 0.1564, 0.9612], ["O", 0.7112, 0.2979, 0.6773], ["O", 0.4781, 0.4281, 0.8097], ["O", 0.4728, 0.7158, 0.9247], ["O", 0.8124, 0.9977, 0.8662], ["O", 0.8223, 0.9053, 0.9096], ["O", 0.5257, 0.0913, 0.624], ["Nd", 0.8281, 0.4627, 0.9302], ["Nd", 0.7574, 0.1762, 0.8676], ["B", 0.4112, 0.9972, 0.6377], ["O", 0.3712, 0.8606, 0.6332], ["B", 0.585, 0.9582, 0.8081], ["O", 0.09, 0.877, 0.7532], ["O", 0.3879, 0.1645, 0.7089], ["O", 0.7933, 0.6185, 0.9596], ["O", 0.3328, 0.2132, 0.6242], ["O", 0.9109, 0.6515, 0.7685], ["B", 0.0553, 0.7065, 0.6526], ["B", 0.972, 0.3224, 0.814], ["B", 0.374, 0.2494, 0.6912], ["O", 0.5894, 0.673, 0.6672], ["O", 0.1601, 0.8613, 0.9595], ["O", 0.0103, 0.2291, 0.8034], ["O", 0.6302, 0.8148, 0.9625], ["O", 0.1787, 0.7218, 0.6671], ["O", 0.2563, 0.1826, 0.6712], ["O", 0.7798, 0.1563, 0.963], ["B", 0.6875, 0.7688, 0.6884], ["O", 0.2284, 0.9619, 0.8539], ["O", 0.548, 0.9949, 0.8333], ["Nd", 0.3297, 0.3031, 0.9309], ["O", 0.2046, 0.218, 0.8431], ["Nd", 0.9353, 0.1147, 0.937], ["Nd", 0.8452, 0.9973, 0.7909], ["Nd", 0.2097, 0.5698, 0.9363], ["O", 0.6649, 0.2891, 0.9625], ["O", 0.4686, 0.5004, 0.9591], ["O", 0.8368, 0.2784, 0.8237]]}, "definitions": "The barrier for holes is the channel's valence edge less the insulator's, and that for electrons is the insulator's conduction edge less the channel's. By our own rule, the glass's valence edge passes over one filled level for every 20 anions, which in oxides usually puts it 0.2 to 0.7 eV under the highest, and with nitrogen can put it further. Its conduction edge passes over up to as many empty levels that are spread over fewer than ten atoms.", "run_times": ["r²SCAN and HSE06 on the channel's crystal in our DFT code (4 atoms): 11 s on 16 vCPUs (Intel Xeon).", "melt, quench and vibrations of the glass with PET-MAD, 6 runs (115 atoms): 2,165 to 6,519 s each on 4 vCPUs (AMD EPYC).", "r²SCAN relaxation of the glass in our DFT code, 6 runs (115 atoms): 483 to 1,051 s each on 16 vCPUs (Intel Xeon).", "levels of the glass in our DFT code, once with HSE06 and twice with dielectric-dependent PBE0, 6 runs (115 atoms): 318 to 450 s each on 16 vCPUs (Intel Xeon).", "melt and quench of the insulator on the channel with PET-MAD, 10 runs (297 atoms): 1,228 to 1,714 s each on 16 vCPUs (AMD EPYC).", "r²SCAN relaxation of the stack in our DFT code, 10 runs (387 atoms): 677 to 1,624 s each on 16 vCPUs (Intel Xeon)."]}